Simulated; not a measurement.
{"formula": "Y2S3", "space_group": "P2_1/m", "property": "surface energy and band edges", "of": {"face": "(0 0 1)", "terminations": ["S, with Y at 0.53 Å beneath it as cut", "YS, with S at 0.22 Å beneath it as cut"]}, "method": {"name": "r²SCAN on a slab, with HSE06 for the band edges that are marked so", "program": "dft", "known_error": "In our tests on ten faces, ionisation energies were on average 0.4 eV off in HSE06 and 0.8 in r²SCAN, and up to 1.1 and 1.7 too low (MgO), and seven faces' affinities 0.3 and 0.4 eV off on average, and up to 0.9 and 1.2; the surface energy is untested."}, "notes": ["Those differ slightly, which adds to the error of any difference between the runs, and can by itself fail a check.", "The cut breaks 9.7 Y–S (2.72 to 2.93 Å) bonds per nm², for the two new faces together.", "The slab's two sides differ, so its energy and stress are their means, and any pair of numbers is in the order of the terminations.", "The slab is bare and stoichiometric. A learned potential (PET-OMat) chose its cut and starting positions, from which r²SCAN relaxed it, with its middle held. A reconstruction may have been missed.", "The remaining notes are on the crystal's structure and ground state.", "A real form can lie above another if it is made at high pressure or temperature. DFT can also misrank two forms, as r²SCAN puts rutile above anatase, and hcp Co above bcc.", "The gap in r²SCAN is typically 20 to 30% too narrow, by our tests."], "caution": "The crystal's structure or ground state is in some doubt; see the notes after the results.", "structure": {"cell": {"a": 10.201, "b": 4.033, "c": 17.646, "beta": 98.63}, "sites": [["Y", "2e", 0.013, 0.25, 0.101], ["Y", "2e", 0.3112, 0.25, 0.4798], ["Y", "2e", 0.3126, 0.25, 0.7796], ["Y", "2e", 0.3757, 0.25, 0.0699], ["Y", "2e", 0.6702, 0.25, 0.7185], ["Y", "2e", 0.9513, 0.25, 0.3852], ["S", "2e", 0.1323, 0.25, 0.9687], ["S", "2e", 0.1816, 0.25, 0.3184], ["S", "2e", 0.2306, 0.25, 0.6273], ["S", "2e", 0.4484, 0.25, 0.9248], ["S", "2e", 0.4928, 0.25, 0.2319], ["S", "2e", 0.5491, 0.25, 0.5757], ["S", "2e", 0.7897, 0.25, 0.8687], ["S", "2e", 0.8619, 0.25, 0.2177], ["S", "2e", 0.8844, 0.25, 0.5327]], "relaxed_in": "r²SCAN", "starting_structure": "a measured one from the Crystallography Open Database", "slab": {"atoms": 60, "thickness_A": 34.9, "surface_cell": {"a": 4.03, "b": 10.2, "gamma": 90.0}}}, "values": {"mean_surface_energy_J_per_m2": 0.62, "ionisation_energy_eV": [5.48, 5.37], "electron_affinity_eV": [3.61, 3.5], "ionisation_energy_hse06_eV": [5.81, 5.7], "electron_affinity_hse06_eV": [3.43, 3.32], "mean_tensile_surface_stress_averaged_over_directions_N_per_m": 0.4, "outer_atoms_move_out_from_slab_middle_A": [{"S": -0.03}, {"Y": -0.24, "S": -0.1}]}, "ground_state": {"method": "r²SCAN", "program": "dft", "energy_above_hull_meV_per_atom": 9, "magnetic_order": "none"}, "notes_on_the_results": {"notes": ["The remaining notes are on the crystal's structure and ground state.", "The crystal lies 9 meV per atom above another structure of this formula, one built by analogy with a form of Tm₂S₃, in space group Ia-3."]}, "run_times": {"this_property": ["The learned potential PET-OMat, first guess at the structure, which DFT may not use (30 atoms): 14 s on 4 vCPUs (AMD EPYC).", "The learned potential PET-OMat, screening and relaxations of candidate slabs, 4 runs: from 68 s (at most 128 atoms, 1 face) to 7.8 min (at most 128 atoms, 14 faces) on 16 vCPUs (Intel Xeon), summing to 14 min.", "r²SCAN relaxation in a fixed cell, 6 runs (cell with vacuum): from 27 s (30 atoms, 8 k-points, 4 steps) to 3.5 min (180 atoms, 2 k-points, 11 steps) on 16 vCPUs (AMD EPYC), summing to 11 min.", "r²SCAN single point, 9 runs: from 21 s (60 atoms, 18 k-points) to 2.3 min (180 atoms, 6 k-points, cell with vacuum) on 16 vCPUs (AMD EPYC), summing to 8.2 min.", "r²SCAN single point, 3 runs (30 atoms): from 25 s (20 k-points) to 51 s (10 k-points, cell with vacuum) on 4 vCPUs (AMD EPYC), summing to 1.8 min.", "r²SCAN single point with band energies, 3 runs (cell with vacuum): from 80 s (60 atoms, 10 k-points, bands at 21 k-points) to 6.7 min (180 atoms, 3 k-points, bands at 9 k-points) on 16 vCPUs (AMD EPYC), summing to 14 min.", "r²SCAN single point with band energies, 2 runs (30 atoms, bands at 1 k-point): 19 s (15 k-points) and 20 s (18 k-points) on 4 vCPUs (AMD EPYC).", "HSE06 single point (30 atoms, 18 k-points): 19 s on 32 vCPUs (AMD EPYC).", "HSE06 single point (120 atoms, 2 k-points, cell with vacuum): 99 min on 32 vCPUs (AMD EPYC).", "HSE06 single point (30 atoms, 6 k-points, cell with vacuum): 6.6 min on 16 vCPUs (AMD EPYC).", "Together these used 68 vCPU-hours.", "These runs were for 3 cuts of its faces together."]}}